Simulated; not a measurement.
{"material": "amorphous Sn₅₄Mg₂₆Ga₂₀ oxide", "nominal_atomic_percent": {"Ga": 7.58, "Mg": 9.85, "O": 62.12, "Sn": 20.45}, "how_its_cells_were_made": "The learned potential PET-MAD-S 1.6 cooled 6 melts of about 102 atoms (starting temperature 3300 to 3600 K) at 72 to 79 K/ps, with its pressure corrected to DFT's, to 45% of their starting temperature, and then to 300 K in a few ps. VASP, in r²SCAN+rVV10 without spin, then relaxed each glass's atoms and volume at 0 K. Springs kept the hot anions from pairing. So fast a quench leaves more disorder than a real glass has, and the composition may really crystallise or unmix.", "cell": "Number 2 of 6. One cell's values scatter about the glass's.", "atoms_in_the_cell": {"Ga": 8, "Mg": 10, "O": 64, "Sn": 21}, "structure": {"method": "A learned potential's quench, last relaxed in r²SCAN+rVV10 by our DFT code.", "cubic_cell_side_angstrom": 10.751, "positions_angstrom": {"Ga": [[2.39, 0.37, 5.89], [7.67, 9.46, 6.81], [10.63, 9.62, 4.21], [3.71, 5.92, 5.71], [7.55, 3.24, 7.37], [2.68, 7.19, 8.37], [2.39, 2.7, 9.32], [5.08, 4.37, 1.62]], "Mg": [[4.88, 9.69, 8.28], [10.5, 3.33, 9.96], [6.19, 6.89, 6.86], [4.53, 2.24, 6.48], [1.54, 2.17, 1.62], [1.38, 6.73, 3.7], [8.21, 2.35, 1.75], [5.53, 5.98, 9.48], [7.4, 9.43, 3.01], [4.78, 7.19, 3.31]], "O": [[8.88, 2.19, 3.66], [9.66, 5.85, 7.09], [4.79, 2.61, 0.85], [0.5, 0.34, 5.12], [1.26, 6.78, 7.27], [10.52, 3.19, 5.88], [1.78, 3.57, 0.17], [9.15, 7.62, 0.71], [8.45, 1.6, 6.53], [8.6, 7.57, 8.75], [2.63, 2.18, 5.81], [1.23, 0.38, 2.34], [5.77, 8.82, 6.78], [8.81, 3.59, 8.68], [4.34, 4.09, 5.15], [4.96, 10.7, 9.95], [9.35, 10.04, 2.94], [8.99, 10.24, 10.6], [7.29, 1.87, 0.02], [1.09, 3.58, 8.37], [6.96, 0.77, 2.67], [5.55, 8.94, 3.6], [3.45, 4.8, 2.55], [6.1, 5.78, 2.46], [6.11, 3.27, 2.89], [3.21, 2.07, 2.9], [1.02, 8.59, 3.21], [2.05, 4.94, 5.51], [6.76, 8.94, 1.15], [10.38, 8.12, 5.32], [1.38, 0.19, 7.49], [10.56, 5.7, 4.33], [6.55, 3.07, 5.83], [7.98, 7.65, 6.32], [1.05, 6.32, 1.68], [3.62, 8.05, 1.63], [7.29, 10.03, 8.64], [3.1, 10.05, 4.52], [2.0, 1.09, 10.19], [0.94, 3.39, 3.12], [6.61, 1.88, 8.27], [6.78, 5.25, 7.95], [2.1, 6.59, 10.02], [4.16, 0.16, 6.8], [0.31, 8.52, 9.04], [7.27, 5.77, 10.6], [3.17, 7.08, 4.41], [4.41, 5.19, 0.07], [10.26, 5.49, 10.03], [8.16, 7.43, 3.22], [5.69, 8.02, 9.68], [0.98, 9.31, 0.49], [7.33, 10.22, 5.14], [9.5, 9.88, 7.11], [4.12, 10.6, 1.73], [8.15, 4.86, 4.76], [4.07, 2.69, 8.61], [5.61, 6.32, 5.12], [4.13, 6.38, 7.55], [8.89, 4.38, 2.08], [5.3, 1.17, 4.66], [10.09, 1.89, 0.89], [3.1, 8.94, 8.86], [10.14, 1.36, 8.79]], "Sn": [[8.55, 5.56, 8.98], [0.29, 7.28, 0.04], [5.41, 1.88, 9.89], [5.05, 1.45, 2.59], [10.38, 1.13, 6.77], [2.56, 9.63, 2.59], [1.55, 10.13, 9.33], [10.19, 7.94, 7.35], [7.4, 1.42, 4.72], [8.93, 6.72, 4.88], [8.02, 6.13, 1.69], [10.32, 10.67, 1.32], [8.29, 0.95, 9.3], [6.2, 4.57, 4.43], [7.76, 8.64, 10.2], [2.62, 3.42, 4.23], [5.05, 9.91, 5.21], [4.89, 9.14, 0.51], [0.61, 4.77, 6.86], [2.53, 5.32, 0.8], [9.91, 3.85, 3.9]]}}, "density": {"method": "The volume that VASP's r²SCAN+rVV10 gave after the learned potential's quench.", "known_error": "It was 4% from the measured density (root mean square) in 45 oxide glasses and dense films.", "g_per_cm3": 5.77}, "thermal_conductivity": {"method": "Calculated by the harmonic theory of Allen and Feldman, in r²SCAN+rVV10 without spin, by our plane-wave PAW DFT code. That relaxed the cell's atoms again at its volume, to 0.003 eV/Å, and found its force constants by perturbation theory, at 500 eV and Γ. They were interpolated to 4×4×4 wavevectors, with the long-ranged forces of the Born charges. A mode's diffusivity sums its couplings to the others by the heat flux, and we gave that sum's delta function a Gaussian's standard deviation of 1.1 meV, which is four spacings of the lower half of the modes. The modes have Bose–Einstein statistics, and the structure is frozen at every temperature. Anharmonicity, the long free paths of sound waves, any electrons' heat and a film's interfaces are left out.", "known_error": "It usually reads low, and it failed its check on films. For about 55 bulk oxide glasses at room temperature, it gave a median 0.8 of the measured value, and 0.65 to 1.1 for eight in ten. About a quarter of those were measured as diffusivities, which we multiplied by our own heat capacities. For 19 oxide and nitride films the median was 0.8 too, but that range was 0.5 to 1.6, and it predicted the changes between one laboratory's films no better than assuming none. In–Zn and In–Ga–Zn oxides read 0.45 to 0.75, and no oxide of Hf or Zr could be checked. Other temperatures are nearly unchecked, and the cold values can be much lower still, as Si₃N₄'s was at 100 K.", "at_300_k_w_per_m_k": 0.872, "along_x_y_and_z_at_300_k_w_per_m_k": [0.93, 0.822, 0.863], "by_temperature_w_per_m_k": {"100 K": 0.446, "150 K": 0.615, "200 K": 0.732, "250 K": 0.814, "300 K": 0.872, "400 K": 0.943, "500 K": 0.982, "600 K": 1.01}}, "dielectric_response": {"method": "Perturbation theory in r²SCAN+rVV10 by our DFT code, on a shifted 2×2×2 mesh, with the ions' part from the harmonic modes at Γ. One soft mode can dominate that part in a cell.", "known_error": "These weren't themselves checked against measurements. In 356 oxide cells both constants were a median 2% above those of a method in VASP, whose static constant erred by about 25% against measured oxides. That one was 1.6 to 1.8 times too high for five of nine films with much La or Zr, and only 0.4 to 0.6 of the four highest measured constants, those of Nb₂O₅, SrTa₂O₆, LaLuO₃ and a bismuth borate.", "electronic_dielectric_constant": 3.88, "static_dielectric_constant": 15.2, "mean_born_charges_e": {"Ga": 2.98, "Mg": 2.19, "O": -2.01, "Sn": 3.95}}, "run_times": ["r²SCAN+rVV10 relaxation, perturbation theory with a field and Allen–Feldman sums in our DFT code (103 atoms): 750 s on 16 vCPUs (AMD EPYC)."]}